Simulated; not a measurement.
{"formula": "RbScPuBr6", "space_group": "P-31c", "property": "magnetic ground state among collinear orders", "method": {"name": "r²SCAN+rVV10", "program": "dft", "known_error": "On compounds of Ce, Yb and the actinides in our tests, it told rightly whether a magnet has a net moment or is an antiferromagnet in 29 of 41, and gave moments to 30 of 43 that have no magnetic order."}, "notes": ["The moments are spins alone, and a site's is that within a sphere whose radius is about 0.4 of its atom's shortest bond.", "The values with spin–orbit coupling rest on a further run, with no atom moved and the spins started along c. All the others leave it out. A small change in an actinide's spin doesn't show that the coupling matters little.", "A partly filled 5f shell has several states in r²SCAN, and a calculation can end in one that is up to 0.1 eV per atom above the lowest, with another gap and another ranking of the magnetic orders.", "The moments on plutonium are the spins alone, without the orbital moment, which opposes the spin and is usually as large or larger. The real moments on plutonium, and their order, may be quite different, or they may vanish. With five 5f electrons plutonium's real moment is about 1 μB at most, and with six it is zero, so a larger spin here doesn't mean a larger real moment.", "r²SCAN puts the filled 5f levels of plutonium too high and the empty ones too low, so the real gap may be much wider than r²SCAN's, as it was by 1.5 to 2 eV in our tests of three dioxides."], "caution": "Some of these results are doubtful; see the notes after them.", "structure": {"cell": {"a": 7.275, "c": 14.495}, "sites": [["Rb", "2b", 0, 0, 0], ["Sc", "2c", "1/3", "2/3", 0.25], ["Pu", "2d", "2/3", "1/3", 0.25], ["Br", "12i", 0.0259, 0.3806, 0.1389]], "relaxed_in": "r²SCAN+rVV10", "starting_structure": "a calculated one from the Alexandria database"}, "values": {"magnetic_order": "ferromagnetic", "kind_of_order_is_decided_in_this_method": false, "net_moment_μB_per_formula_unit": 6.0, "magnetisation_T": 0.21, "site_moments_μB": {"Sc": 0.3, "Pu": 5.23}, "with_spin_orbit": {"sizes_of_spin_moments_μB": {"Sc": 0.34, "Pu": 5.03}, "net_spin_moment_μB_per_formula_unit": 5.86}, "without_it_on_the_same_k_points": {"sizes_of_spin_moments_μB": {"Sc": 0.3, "Pu": 5.23}, "net_spin_moment_μB_per_formula_unit": 6.0}, "list_of_orders_from_another_structure_or_filling": [{"order": "parallel spins", "energy_meV_per_magnetic_atom": 0}, {"order": "spins opposed in none of the Pu–Pu pairs at 7.36 Å and half at 8.23 Å", "energy_meV_per_magnetic_atom": 0.1}, {"order": "spins opposed in none of the Pu–Pu pairs at 7.36 Å and all at 8.23 Å", "energy_meV_per_magnetic_atom": 0.2}, {"order": "spins opposed in 2/3 of the Pu–Pu pairs at 7.36 Å and 1/3 at 8.23 Å", "energy_meV_per_magnetic_atom": 4.3}]}, "ground_state": {"method": "r²SCAN+rVV10", "program": "dft", "energy_above_hull_meV_per_atom": 33}, "notes_on_the_results": {"notes": ["By their coarse meshes of k-points, the list's energies can be several meV off.", "The runs in the list of orders had another structure, spin state or filling of the orbitals than the ground state, so their energies don't measure the coupling of its spins.", "The magnetic order is undecided, since the lowest states are too close to rank with confidence. One of them has opposed spins and no net moment, and the values are for another.", "This is the lowest state found from six collinear starts. The list's distances and energies, per Pu, are from rougher runs with fewer k-points, on the structure to which parallel spins first relaxed. With the two compared states relaxed and with the full k-points, the best other state (spins opposed in none of the pairs at 7.36 Å and all at 8.23 Å) lies 0.2 meV per Pu higher. The list leaves out further states, from +4.3 up. In the list, the state at +4.3 is a metal.", "Parallel spins gain 36 meV per Pu by a distortion that changes the crystal's symmetry, to which an opposed order led, and the comparison allows for that. Much of that gain may come from another filling of the f orbitals, and not from the atoms' moves.", "A distortion to a lower symmetry strains the crystal by up to 2.1% and shifts atoms by up to 0.08 Å, which is averaged out in the structure that is given. Before that averaging, Pu has 6 Br (2 at 2.92, 2 at 2.93 and 2 at 2.97 Å)."]}}